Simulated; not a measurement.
{"formula": "La2Au3SnGe4", "space_group": "P-4m2", "property": "optical response and colour of a metal", "method": {"name": "r²SCAN", "program": "dft", "known_error": "In our tests on 21 metals, its reflectance near 633 nm missed the measured one by 4 percentage points in the median, but by 19 to 28 in copper, TiN and AuAl₂, and in an earlier test by 38 in VN."}, "notes": ["The spectrum is that of independent particles, without local fields or spin–orbit coupling. The free electrons' damping isn't calculated, but taken as 0.1 eV. The transitions between bands are smeared by 0.1 eV, and their lifetimes, which would smooth peaks and dips, are left out.", "A reflectance is a flat surface's at normal incidence, and the colour is that of its mirror reflection in daylight. They and ε are means over polarisations. The film is free-standing and has that mean ε, and the sunlight is AM1.5G. The sphere is far smaller than the wavelength, and a value for a range is a mean over photon energy.", "r²SCAN puts the filled d bands of Au too high, so any transitions from them begin too low, in a true metal by some tenths of an eV. r²SCAN misplaces the f levels of La, so the transitions from or to them are unreliable.", "The lowest plasmon is taken as the first energy at which ε₁ rises through zero with an ε₂ under 2, or under 5 if that zero is sharp. The strongest peak of energy loss can lie far higher. Over 8 eV ε₁ often grazes zero, so the plasmon can be many eV wide, and another zero could have counted. Its energy hasn't been tested against measurement."], "structure": {"cell": {"a": 4.655, "c": 10.211}, "sites": [["La", "2g", 0, 0.5, 0.2629], ["Au", "1a", 0, 0, 0], ["Au", "2g", 0, 0.5, 0.6169], ["Sn", "1b", 0.5, 0.5, 0], ["Ge", "1c", 0.5, 0.5, 0.5], ["Ge", "1d", 0, 0, 0.5], ["Ge", "2g", 0, 0.5, 0.8608]], "relaxed_in": "r²SCAN", "starting_structure": "a calculated one from the Alexandria database"}, "values": {"unscreened_plasma_energy_of_free_electrons_eV": 3.97, "least_unscreened_plasma_energy_over_polarisations_eV": 2.33, "polarisation_of_plasmon_and_onset": "across c", "lowest_plasmon_eV": 13.03, "interband_onset_eV": null, "reflectance_percent": {"450 nm": 57, "550 nm": 58, "633 nm": 61, "650 nm": 61}, "permittivity_at_633_nm": {"ε1": -4.5, "ε2": 25}, "interband_ε2": {"0.5 eV": 66, "0.75 eV": 48, "1 eV": 39, "1.25 eV": 33, "1.5 eV": 28, "2 eV": 24, "3 eV": 15, "5 eV": 6.8}, "plasmonic_quality_−ε1/ε2_at_633_nm": 0.18, "colour_CIELAB": {"L*": 81, "a*": 2, "b*": 1, "C*": 2}, "sunlight_absorbed_by_an_opaque_piece_percent": 38, "daylight_through_a_10_nm_film_percent": 20, "width_of_hyperbolic_range_eV": 0.0, "absorption_of_a_small_sphere_in_water_um2_per_um3": {"400 to 700 nm": 14, "700 to 1350 nm": 4.3}, "mean_interband_ε2_from_800_to_2500_nm": 40}, "ground_state": {"method": "r²SCAN", "program": "dft", "energy_above_hull_meV_per_atom": 100, "magnetic_order": "none"}, "notes_on_the_results": {"notes": ["The free electrons' plasma energy is 3.97 eV (4.6 across c and 2.3 along c). The plasmon is given for light polarised across c, where the crystal conducts best. With the transitions between bands, the lowest plasmon lies at 13.03 eV, where that polarisation's ε₁ rises through zero and ε₂, with the free electrons' part, is 0.89.", "For light polarised across c, the ε₂ of the transitions between bands is already over 1 at 0.3 eV, the lowest energy that is looked at, so no onset is given. A clear window, in which it stays under 1 just above the plasmon, is looked for only where the plasmon lies under 5 eV.", "At 633 nm, depending on the polarisation, it reflects 62% across c and 58% along c, a contrast of 4 points.", "The absorption of a small sphere of it in water has no strong, clear peak between 0.5 and 5 eV, but rises to 78 μm² per μm³ by 5 eV. The sphere's plasmon needs ε₁ near −3.5 and a small ε₂.", "From 0.50 eV to 1.94 eV, ε₁ is negative for one polarisation and positive for another, and that is the widest of several such stretches. But to count as hyperbolic it has to be larger in size than ε₂ in both, and no such range is 0.05 eV wide. Within that stretch it comes nearest at 0.66 eV, where ε is −43 + 68i across c and 19 + 30i along c."]}, "run_times": {"this_property": ["r²SCAN single point with independent-particle optics (10 atoms, 294 k-points, 147-point k-mesh for the optics, 163 bands, k·p interpolation between the k-points): 2.1 min on 4 vCPUs (AMD EPYC)."]}}